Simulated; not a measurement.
{"formula": "MgGeF4", "space_group": "C2", "property": "electric field gradients and quadrupole couplings", "method": {"name": "r²SCAN+rVV10", "program": "dft", "known_error": "In our tests on 74 crystals, 83 quadrupole couplings of various elements lay typically 10% from the measured ones, and within 25% four times in five, though small ones can be far off."}, "notes": ["The gradients are for atoms at rest. Vzz is the tensor's principal value of largest size. A coupling is the size of eQVzz/h, for the isotope's tabulated quadrupole moment Q (Stone, IAEA, INDC(NDS)-0833, 2021). A site's number counts its element's sites in the structure's order.", "The remaining notes are on the crystal's structure and ground state.", "The gap of a halide in r²SCAN+rVV10 is typically 25 to 35% too narrow, by our tests."], "caution": "Some of these results are doubtful; see the notes after them.", "structure": {"cell": {"a": 13.432, "b": 5.554, "c": 4.689, "beta": 110.22}, "sites": [["Mg", "2a", 0, 0, 0], ["Mg", "2b", 0, 0.4521, 0.5], ["Ge", "4c", 0.1938, 0.8059, 0.6624], ["F", "4c", 0.0592, 0.7438, 0.3224], ["F", "4c", 0.063, 0.2302, 0.3086], ["F", "4c", 0.1321, 0.9841, 0.8923], ["F", "4c", 0.1454, 0.5323, 0.8095]], "relaxed_in": "r²SCAN+rVV10", "starting_structure": "a calculated one from the Alexandria database"}, "values": {"sites": {"Mg1": {"Vzz_1e21_V_per_m2": 1.17, "asymmetry": 0.61, "Vzz_axis": "towards a neighbouring F", "isotope": "25Mg", "quadrupole_coupling_size_MHz": 5.61, "highest_NQR_line_MHz": 1.58}, "Mg2": {"Vzz_1e21_V_per_m2": 1.51, "asymmetry": 0.51, "Vzz_axis": "at 80° to its shortest bond (to F)", "isotope": "25Mg", "quadrupole_coupling_size_MHz": 7.29, "highest_NQR_line_MHz": 2.09}, "Ge": {"Vzz_1e21_V_per_m2": -18.6, "asymmetry": 0.39, "isotope": "73Ge", "quadrupole_coupling_size_MHz": 88.2, "highest_NQR_line_MHz": 14.5}, "F1": {"Vzz_1e21_V_per_m2": 7.06, "asymmetry": 0.93}, "F2": {"Vzz_1e21_V_per_m2": 3.8, "asymmetry": 0.65}, "F3": {"Vzz_1e21_V_per_m2": 10.7, "asymmetry": 0.15}, "F4": {"Vzz_1e21_V_per_m2": 9.58, "asymmetry": 0.47}}}, "ground_state": {"method": "r²SCAN+rVV10", "program": "dft", "energy_above_hull_meV_per_atom": 92, "magnetic_order": "none"}, "notes_on_the_results": {"notes": ["Where the asymmetry is near 1, Vzz's sign and axis say little.", "The remaining notes are on the crystal's structure and ground state.", "The crystal's relaxation began in space group P1 with 12 atoms in the primitive cell, and ended within 0.03 Å of the higher symmetry of space group C2."]}, "run_times": {"this_property": ["r²SCAN+rVV10 single point with electric field gradients (12 atoms, 240 k-points): 11 s on 16 vCPUs (AMD EPYC)."]}}